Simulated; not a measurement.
{"formula": "LiTaO3", "space_group": "R3c", "property": "sound speeds, the Debye temperature, and rough estimates of the thermal conductivity", "method": {"name": "Christoffel's equation for sound, starting from the crystal as relaxed in r²SCAN+D3", "program": "dft", "run_in": "r²SCAN+D3", "by_quantity": ["Debye temperature, longitudinal speed of sound, transverse speed of sound: r²SCAN+D3, from the elastic constants"], "in_general": "The elastic constants, from strained cells in the ground state's own method, give the speeds and the Debye temperature. Cahill's model gives the conductivity of a glass, and Slack's formula a rough one for the crystal, with no scattering calculated and the anharmonicity guessed from Poisson's ratio. In our test on 51 measured crystals, with r²SCAN's elastic constants, Slack's was typically off by a factor of 2.6, either way. The ground state's own program gives the stresses. Our own scripts fit the elastic constants to them, and apply the published formulas."}, "values": {"longitudinal_sound_speed_of_a_polycrystal_in_km/s": 5.93, "shear_sound_speed_of_a_polycrystal_in_km/s": 3.56, "Debye_mean_of_the_sound_speeds_in_km/s": 3.93, "highest_sound_speed_in_any_direction_in_km/s": 6.21, "lowest_sound_speed_in_any_direction_in_km/s": 3.42, "acoustic_impedance_of_a_polycrystal_in_MRayl": 44.8, "Debye_temperature_from_the_elastic_constants_in_K": 537, "least_lattice_thermal_conductivity_at_300_K_by_Cahill's_model_in_W/(m_K)": 1.27, "lattice_thermal_conductivity_at_300_K_by_Slack's_formula_in_W/(m_K)": 20.1}, "structure": {"cell": {"a": 5.113, "c": 13.762}, "sites": [["Li", "6a", 0, 0, 0], ["Ta", "6a", 0, 0, 0.2164], ["O", "18b", 0.0449, 0.3443, 0.2853]], "relaxed_in": "r²SCAN+D3", "starting_structure": "a measured one from the Crystallography Open Database"}, "notes_on_the_results": {"notes": ["Sound, from the elastic constants by the DFT code's r²SCAN+D3: in a polycrystal 5.93 km/s lengthwise and 3.56 in shear, from a bulk modulus of 138 GPa, a shear modulus of 95.5 GPa and a density of 7.54 g/cm³. Its acoustic impedance is 44.8 MRayl.", "The three waves' speeds in km/s are 5.74, 3.76 and 3.44 along a; 6.20, 3.63 and 3.63 along c. Over all directions they range from 3.42 to 6.21.", "Debye temperature: 537 K, from a mean speed of 3.93 km/s, which is over the single crystal's directions and weights the slowest waves most.", "Cahill's model gives 1.27 W/(m K) at 300 K for the conductivity that its lattice would have as a glass, which is roughly the least that it could have.", "Slack's formula gives 20 W/(m K) at 300 K, for 10 atoms in the primitive cell and a Grüneisen parameter of 1.36, which is only guessed from Poisson's ratio, 0.22. No scattering of phonons was calculated."]}, "run_times": {"this_calculation": ["r²SCAN+D3 relaxation in a fixed cell for the elastic constants, 4 runs (10 atoms, 6×6×6 k-mesh): from 7 s (5 steps) to 10 s (7 steps) on 16 vCPUs (AMD EPYC), summing to 34 s.", "r²SCAN+D3 relaxation in a fixed cell for the elastic constants (10 atoms, 6×6×6 k-mesh, 3 steps): 7 s on 4 vCPUs (AMD EPYC).", "Together these used 9.5 vCPU-minutes."]}}